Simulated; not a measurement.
{"formula": "SrRh2P2", "space_group": "P3_221", "property": "Bader charges", "method": {"name": "r²SCAN, with Bader's analysis of the density", "program": "our DFT code", "known_error": "In our tests on over 100 crystals, our DFT code's and VASP's mean charges of an element differed by 0.01 e in the median, and by about 0.3 e at most, in perchlorates, where our DFT code's match a calculation with all the electrons."}, "notes": ["Sites are numbered by element in the order of the structure's list, and are given only where an element's atoms differ by 0.05 e or more.", "A Bader charge is not an oxidation state: in a salt it's usually smaller, and in an alloy it also counts how the atoms share the space.", "Our own script averages the atoms' charges, and gives any maximum of the density on a bond between two like atoms of a non-metal or metalloid to those atoms."], "caution": "The crystal's structure or ground state is in some doubt; see the notes after the results.", "structure": {"cell": {"a": 6.732, "c": 7.057}, "sites": [["Sr", "3a", 0.4005, 0, "2/3"], ["Rh", "3a", 0.8722, 0, "2/3"], ["Rh", "3b", 0.4838, 0, "1/6"], ["P", "6c", 0.1195, 0.7817, 0.0415]], "relaxed_in": "r²SCAN", "starting_structure": "a calculated one from the Open Quantum Materials Database"}, "values": {"mean_charges_e": {"Sr": 1.43, "Rh": -0.31, "P": -0.4}, "charges_of_unlike_sites_e": {"Rh1": -0.26, "Rh2": -0.36}, "mean_basin_volumes_Å3": {"Sr": 17.8, "Rh": 19.2, "P": 18.1}}, "ground_state": {"method": "r²SCAN", "program": "our DFT code", "energy_above_hull_meV_per_atom": 0, "magnetic_order": "none"}, "notes_on_the_results": {"notes": ["The remaining notes are on the crystal's structure and ground state.", "An estimate puts this formula's other structure higher. It rests on a stored DFT result in ABINIT's r²SCAN, shifted by a fit to the scale of our DFT code's r²SCAN. Only the shift depends on a structure that a learned potential relaxed.", "In r²SCAN, a gap as narrow as this crystal's is often half the real one, or less."]}, "run_times": {"this_property": ["Our DFT code, r²SCAN single point with Bader charges (15 atoms, 144 k-points): 68 s on 4 vCPUs (Intel Xeon)."]}}